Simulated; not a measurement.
{"formula": "Ta2MoSeS5", "space_group": "Cm", "property": "relaxed structure and formation energy", "method": {"name": "r²SCAN+rVV10", "program": "dft", "known_error": "On layered crystals in our tests, it missed measured formation enthalpies by 0.08 eV per atom and volumes by 1.9% on average. Its competing phases and elements may have used any of our builds. Put on one zero, their energies agreed within 0.13 meV per atom in nine of ten, but about one magnetic run in fifty ended in another state."}, "notes": ["The values with spin–orbit coupling rest on a further run, with no atom moved and the spins started along c. All the others leave it out.", "The hull is built from a list of measured and predicted phases of these elements, in the same method. Most of those were relaxed by a learned potential and then loosely by DFT, which in a few left the potential's cell as it was.", "In our tests the cohesive energies of 22 transition metals missed by 0.4 eV per atom on average, and a compound carries its elements' errors in proportion.", "The states at the Fermi level are averaged over about 0.1 eV.", "A label such as S1 counts that element's sites, in the structure's order.", "The formation energy is relative to bcc Ta, bcc Mo, trigonal Se and orthorhombic S₈.", "Our list of phases has no other structure of this formula, so none was compared."], "caution": "Some of these results are doubtful; see the notes after them.", "values": {"formation_energy_eV_per_atom": -1.08, "energy_above_hull_meV_per_atom": 18, "cohesive_energy_eV_per_atom": 5.61, "band_gap_eV": 0.0, "states_at_fermi_level_per_eV_per_atom": 0.44, "unenhanced_sommerfeld_coefficient_mJ_per_K2_per_mol_of_atoms": 1.03, "density_g_per_cm3": 6.61, "volume_Å3_per_atom": 19.45, "magnetic_order": "antiferromagnetic", "kind_of_order_is_decided_in_this_method": true, "net_moment_μB_per_formula_unit": 0.0, "formation_energy_with_spin_orbit_eV_per_atom": -1.077, "band_gap_with_spin_orbit_eV": 0.0, "states_at_fermi_level_with_spin_orbit_per_eV_per_atom": 0.58, "dimensions_of_bonding": 2, "is_polar": true, "nearest_neighbours_Å": {"Mo–S": 2.43, "Ta–S": 2.45, "Mo–Se": 2.55}, "neighbours": {"Ta": "5 S (2 at 2.45 and 3 at 2.46 Å), 1 Se at 2.59 Å, 3 Mo (2 at 3.28 and 1 at 3.34 Å) and 3 Ta (2 at 3.29 and 1 at 3.33 Å) [TaS₅Se trigonal prism]", "Mo": "5 S at 2.43 Å, 1 Se at 2.55 Å and 6 Ta (4 at 3.28 and 2 at 3.34 Å) [MoS₅Se trigonal prism]", "Se": "1 Mo at 2.55 Å and 2 Ta at 2.59 Å", "S1": "1 Mo at 2.43 Å and 2 Ta at 2.45 Å", "S2": "1 Mo at 2.43 Å and 2 Ta at 2.45 and 2.46 Å", "S3": "1 Mo at 2.43 Å and 2 Ta at 2.46 Å"}, "lowest_mixture_of_other_formulas": [{"formula": "Ta4MoS10", "space_group": "Cm", "share_of_atoms": 0.64, "formation_energy_eV_per_atom": -1.167, "structure_is_from": "the Materials Project"}, {"formula": "Mo3Se4S2", "space_group": "Cmcm", "share_of_atoms": 0.205, "formation_energy_eV_per_atom": -0.834, "structure_is_from": "our own calculations"}, {"formula": "Ta27S50", "space_group": "P1", "share_of_atoms": 0.128, "formation_energy_eV_per_atom": -1.245, "structure_is_from": "the Materials Project"}, {"formula": "TaSe3", "space_group": "P2_1/m", "share_of_atoms": 0.026, "formation_energy_eV_per_atom": -0.762, "structure_is_from": "the Materials Project"}], "energy_above_that_mixture_meV_per_atom": 18}, "structure": {"cell": {"a": 5.727, "b": 9.894, "c": 6.461, "beta": 107.04}, "sites": [["Ta", "4b", 0, 0.1681, 0], ["Mo", "2a", 0.4945, 0, 0.0013], ["Se", "2a", 0.9175, 0, 0.2773], ["S", "2a", 0.7462, 0, 0.7574], ["S", "4b", 0.2513, 0.1649, 0.7503], ["S", "4b", 0.4159, 0.1648, 0.2508]], "relaxed_in": "r²SCAN+rVV10", "before_relaxation": {"source": "a calculated one, made by putting other elements into a structure from the Materials Project or the Crystallography Open Database and relaxing it with the learned potential PET-OMat", "space_group": "Cm", "cell": {"a": 5.787, "b": 9.977, "c": 7.845, "beta": 103.3}, "sites": [["Ta", "4b", 0, 0.1684, 0], ["Mo", "2a", 0.4946, 0, 0.002], ["Se", "2a", 0.8984, 0, 0.2265], ["S", "2a", 0.7655, 0, 0.8053], ["S", "4b", 0.2703, 0.1646, 0.7981], ["S", "4b", 0.3958, 0.1652, 0.2022]]}}, "notes_on_the_results": {"notes": ["DFT reaches this structure both by itself and after a learned potential has taken the relaxation's first steps. No distortion of lower symmetry was looked for, except any that an order of spins or orbitals brings, so the crystal may be unstable against one.", "The crystal's relaxation moved far from the starting structure.", "Through its 1 Se and 5 S, Ta shares edges with 3 Ta and 3 Mo. Through its 1 Se and 5 S, Mo shares edges with 6 Ta.", "The strongest bonds, judged by their lengths, form layers, and the shortest contact between those is Se–S at 3.50 Å.", "Only some starts reach its moments, and DFT often gives such a metal moments that the real one lacks, so this one's may not be real.", "Spin–orbit coupling takes its largest spin moment from 0.37 to 0.13 μB."]}, "run_times": {"relaxation_and_ground_state": ["The learned potential PET-MAD, first guess at the structure, which DFT may not use (9 atoms): 12 s on 4 vCPUs (AMD EPYC).", "r²SCAN+rVV10 single point, 6 runs (9 atoms): from 17 s (180 k-points, light settings) to 33 s (45 k-points, spin-polarised) on 4 vCPUs (AMD EPYC), summing to 2.4 min.", "r²SCAN+rVV10 single point, 13 runs (spin-polarised, light settings): from 9 s (9 atoms, 180 k-points) to 44 s (18 atoms, 90 k-points) on 16 vCPUs, summing to 5.4 min.", "r²SCAN+rVV10 relaxation, 13 runs: from 12 s (9 atoms, 100 k-points, 5 steps) to 2.9 min (18 atoms, 360 k-points, spin-polarised, 5 steps) on 16 vCPUs (AMD EPYC), summing to 13 min.", "r²SCAN+rVV10 single point with band energies (18 atoms, 360 k-points, bands at 186 k-points, spin-polarised): 2.1 min on 16 vCPUs (AMD EPYC).", "r²SCAN+rVV10 single point with density of states (18 atoms, 60 k-points, 480-point k-mesh for the density of states, spin-polarised): 64 s on 16 vCPUs (AMD EPYC).", "r²SCAN+rVV10+SOC single point with density of states (18 atoms, 60 k-points, 480-point k-mesh for the density of states): 10 min on 16 vCPUs (AMD EPYC).", "Together these used 8.6 vCPU-hours."]}}